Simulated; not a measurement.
{"series": "MoO2I2* → MoOI2* + O* on Mo(321)", "what_changes": "the layer that covers the face", "about": "These values are gathered from the members' own records, and the series may have further members that aren't given here. A pair of members is compared in the methods that have both. The methods disagree on it if two put it in opposite orders, each by more than any stated margin, and it's otherwise too close to tell if one is within that margin. Signs are counted likewise. A percentage is null where the mean size is within the margin. Agreement between methods doesn't show that they're right.", "quantities": [{"quantity": "the top above the free molecule, in eV", "methods_and_checks": ["Plane-wave PAW DFT. rev-vdW-DF2 made the structures and vibrations, from starts that learned potentials proposed, and r²SCAN+rVV10, optB88-vdW and RPBE are single points on those structures. optB88-vdW is close kin to rev-vdW-DF2, so their agreement shows little. RPBE has no dispersion, so it binds large fragments too weakly, to the slab and to each other. A star marks what is adsorbed. Energies are electronic, with no zero-point energy unless they say so. PET-MAD ran with D3 dispersion. A covered cell keeps its whole layer, and no barrier to getting through that is counted. Against 15 barriers of small molecules on Ru, Rh, Ir and NiAl, derived from measurements (three are those of functionals that match molecular beams, one of them RPBE), the mean absolute error was 0.41 eV (46% of the mean size) in rev-vdW-DF2, 0.50 (55%) in r²SCAN+rVV10, 0.35 (39%) in optB88-vdW and 0.16 (18%) in RPBE. On average rev-vdW-DF2 put the 7 from the gas 0.56 eV (77%) too low, the 5 splittings on the surface 0.29 eV (31%) too low and the 3 recombinations 0.28 eV (22%) too high. In rev-vdW-DF2, 29 differences between them of over 0.2 eV (0.87 on average) were 58% off, and 86% had the right sign. So rev-vdW-DF2 missed our pass mark (0.2 eV and 25%, with differences under 50% off and 85% right in sign). RPBE met it. Trends between faces are barely tested. No measured case had a halogen, a precursor or a large ligand, or was on Mo or a silicide. That check is of clean faces. Among spectators only two values were checked, water's binding among O on Ru and CO's barrier to burning among O on Rh (with 0.44 of a layer, against the measured 0.5), and the mean absolute error was 0.18 eV (20% of the mean size) in rev-vdW-DF2, 0.33 (37%) in r²SCAN+rVV10, 0.18 (21%) in optB88-vdW and 0.27 (30%) in RPBE. These are too few for a pass."], "members": [{"member": "none", "rev-vdW-DF2": -6.87, "r²SCAN+rVV10": -7.63, "optB88-vdW": -6.74, "RPBE": -4.72}, {"member": "Al*, 6 in the cell, or 5.4 a nm²", "note": "Its own record lists doubts.", "rev-vdW-DF2": -5.53, "r²SCAN+rVV10": -5.92, "optB88-vdW": -5.59, "RPBE": -3.28}, {"member": "I*, 6 in the cell, or 5.4 a nm²", "note": "Its own record lists doubts.", "rev-vdW-DF2": -3.31, "r²SCAN+rVV10": -3.79, "optB88-vdW": -3.11, "RPBE": -0.41}, {"member": "Si*, 6 in the cell, or 5.4 a nm²", "note": "Its own record lists doubts.", "rev-vdW-DF2": -4.15, "r²SCAN+rVV10": -4.57, "optB88-vdW": -4.1, "RPBE": -1.89}, {"member": "CH3*, 8 in the cell, or 7.2 a nm²", "note": "Its own record lists doubts. ", "rev-vdW-DF2": -3.29, "r²SCAN+rVV10": -3.73, "optB88-vdW": -3.23, "RPBE": -0.17}, {"member": "CO*, 8 in the cell, or 7.2 a nm²", "note": "Its own record lists doubts. ", "rev-vdW-DF2": -4.42, "r²SCAN+rVV10": -4.81, "optB88-vdW": -4.36, "RPBE": -1.8}, {"member": "H*, 12 in the cell, or 10.8 a nm²", "note": "Its own record lists doubts. ", "rev-vdW-DF2": -4.72, "r²SCAN+rVV10": -5.2, "optB88-vdW": -4.42, "RPBE": -2.29}, {"member": "O*, 12 in the cell, or 10.8 a nm²", "note": "Its own record lists doubts. ", "rev-vdW-DF2": -2.43, "r²SCAN+rVV10": -2.77, "optB88-vdW": -2.54, "RPBE": -0.4}, {"member": "NH*, 14 in the cell, or 12.6 a nm²", "note": "Its own record lists doubts. ", "rev-vdW-DF2": -3.03, "r²SCAN+rVV10": -3.56, "optB88-vdW": -3.04, "RPBE": -0.96}, {"member": "B*, 18 in the cell, or 16.2 a nm²", "note": "Its own record lists doubts.", "rev-vdW-DF2": -2.81, "r²SCAN+rVV10": -2.85, "optB88-vdW": -2.82, "RPBE": -0.79}], "agreement": {"margin": 0.05, "all methods but RPBE": {"on_each_member's_sign": {"agree": 10, "disagree": 0}, "on_each_pair's_order": {"agree": 44, "disagree": 1}}, "all methods": {"on_each_member's_sign": {"agree": 10, "disagree": 0}, "on_each_pair's_order": {"agree": 37, "disagree": 7, "too_close_to_tell": 1}}, "r²SCAN+rVV10 against rev-vdW-DF2": {"on_each_member's_sign": {"agree": 10, "disagree": 0}, "on_each_pair's_order": {"agree": 44, "disagree": 0, "too_close_to_tell": 1}, "mean_difference": -0.427, "mean_absolute_difference_as_percent_of_the_mean_size": 10.5, "mean_absolute_difference_in_changes_between_members_as_percent_of_their_mean_size": 11.9}, "optB88-vdW against rev-vdW-DF2": {"on_each_member's_sign": {"agree": 10, "disagree": 0}, "on_each_pair's_order": {"agree": 44, "disagree": 0, "too_close_to_tell": 1}, "mean_difference": 0.061, "mean_absolute_difference_as_percent_of_the_mean_size": 2.4, "mean_absolute_difference_in_changes_between_members_as_percent_of_their_mean_size": 9.0}, "RPBE against rev-vdW-DF2": {"on_each_member's_sign": {"agree": 10, "disagree": 0}, "on_each_pair's_order": {"agree": 37, "disagree": 6, "too_close_to_tell": 2}, "mean_difference": 2.39, "mean_absolute_difference_as_percent_of_the_mean_size": 58.8, "mean_absolute_difference_in_changes_between_members_as_percent_of_their_mean_size": 27.3}}}]}